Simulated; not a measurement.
{"formula": "C17H18O3S", "space_group": "P-1", "property": "refractive index and optical absorption", "method": {"name": "r²SCAN+rVV10 by independent particles, moved to HSE06's gap, without excitons, local fields, phonons or spin–orbit coupling", "program": "dft", "known_error": "In our tests on three crystals of molecules or rare-gas atoms the refractive index was 6 to 9% too high, partly because their relaxed cells are denser than the measured ones."}, "notes": ["Local fields, which are strong in a molecule or a molecular ion, would lower the index most along its bonds, and can halve the birefringence, though they hardly changed a carbonate's.", "The onsets rest on HSE06's gap, which is too narrow in such crystals, and leave out excitons, which lower a real edge and so take back much of that error, or reverse it. In our two tests, that gap lay 0.3 and 0.4 eV above the measured edge of absorption.", "Coordinates of k are in the reciprocal axes of the conventional cell.", "The remaining notes are on the crystal's structure and ground state.", "In a crystal of molecules, the gap in r²SCAN+rVV10 was typically 35 to 45% narrower than by G₀W₀ in our tests."], "structure": {"cell": {"a": 9.588, "b": 9.707, "c": 9.861, "alpha": 110.57, "beta": 105.67, "gamma": 112.33}, "sites": [["C", "2i", 0.0144, 0.2279, 0.1166], ["C", "2i", 0.0961, 0.8854, 0.7323], ["C", "2i", 0.1141, 0.4144, 0.8511], ["C", "2i", 0.121, 0.0037, 0.6779], ["C", "2i", 0.1513, 0.7706, 0.6878], ["C", "2i", 0.1933, 0.5251, 0.0197], ["C", "2i", 0.2041, 0.0095, 0.5831], ["C", "2i", 0.2068, 0.4297, 0.7644], ["C", "2i", 0.236, 0.7783, 0.5929], ["C", "2i", 0.2627, 0.8975, 0.5408], ["C", "2i", 0.3086, 0.6644, 0.5583], ["C", "2i", 0.3657, 0.6521, 0.1036], ["C", "2i", 0.3609, 0.1166, 0.2739], ["C", "2i", 0.3785, 0.5589, 0.8498], ["C", "2i", 0.4219, 0.0797, 0.1489], ["C", "2i", 0.4592, 0.6687, 0.0185], ["C", "2i", 0.4804, 0.7414, 0.7034], ["H", "2i", -0.0202, 0.3148, 0.7857], ["H", "2i", 0.0714, 0.1952, 0.0382], ["H", "2i", 0.1025, 0.7821, 0.9538], ["H", "2i", 0.1043, 0.3591, 0.2216], ["H", "2i", 0.0766, 0.0912, 0.7137], ["H", "2i", 0.1224, 0.5118, 0.0878], ["H", "2i", 0.1331, 0.6778, 0.7286], ["H", "2i", 0.1474, 0.3418, 0.6335], ["H", "2i", 0.2261, 0.1044, 0.5444], ["H", "2i", 0.2197, 0.539, 0.5397], ["H", "2i", 0.247, 0.1229, 0.244], ["H", "2i", 0.3284, 0.9007, 0.4672], ["H", "2i", 0.3495, 0.0618, 0.0321], ["H", "2i", 0.3839, 0.0711, 0.3586], ["H", "2i", 0.4202, 0.6184, 0.4227], ["H", "2i", 0.4274, 0.7355, 0.2354], ["H", "2i", 0.4053, 0.2362, 0.9163], ["H", "2i", 0.4825, 0.0053, 0.1434], ["O", "2i", 0.0218, 0.896, 0.8316], ["O", "2i", 0.3263, 0.639, 0.4153], ["O", "2i", 0.4163, 0.4185, 0.5896], ["S", "2i", 0.492, 0.4135, 0.2507]], "relaxed_in": "r²SCAN+rVV10", "starting_structure": "a measured one from the Crystallography Open Database"}, "values": {"refractive_index_at_long_wavelengths": 1.76, "electronic_permittivity": 3.1, "refractive_index_at_589_nm": 1.8, "refractive_index_at_589_nm_by_polarisation": {"at 49° from a": 1.7, "at 22° from b": 1.78, "at 31° from c": 1.92}, "birefringence_at_long_wavelengths": 0.195, "birefringence_at_589_nm": 0.217, "abbe_number": 27, "onset_of_direct_absorption_at_1_per_μm_eV": 4.53, "onset_above_band_gap_eV": 0.02, "onset_of_direct_absorption_at_10_per_μm_eV": 4.82, "direct_absorption_at_589_nm_per_μm": 0, "efficiency_of_an_ideal_solar_cell_0.5_μm_thick_by_direct_absorption_percent": 0.0}, "ground_state": {"method": "r²SCAN+rVV10", "program": "dft", "energy_above_hull_meV_per_atom": 217, "magnetic_order": "none"}, "notes_on_the_results": {"notes": ["Every transition is moved up by 0.85 eV, which makes the least direct gap 4.51 eV, as in HSE06. That is also its band gap.", "The transition across r²SCAN+rVV10's least direct gap, at the zone-boundary point k = (0.5, 0, −0.5), is forbidden or nearly so: its Kane energy 2|p|²/m is under 0.01 eV. The first transition at that point whose mean Kane energy is 1 eV or more lies 0.89 eV higher.", "Some polarisation reaches 1 per μm at 4.52 eV, and at 4.81 eV all of them do, a spread of 0.28 eV. The first polarisation lies at 26° from c and the last at 56° from c, 78° apart. In between, the strongest absorption falls back to 0.02 per μm, at 4.69 eV.", "Up to 12 eV, the mean ε₂, smoothed by 0.1 eV, has peaks of 5.1 at 5.9 eV and 1.2 at 7.2 eV.", "The remaining notes are on the crystal's structure and ground state.", "Its volume ends 6% smaller than in the measured structure from which it began. The calculation leaves out thermal and zero-point expansion."]}, "run_times": {"this_property": ["HSE06 single point with band energies (78 atoms, 8 k-points, bands at 6 k-points): 27 s on 32 vCPUs (AMD EPYC).", "r²SCAN+rVV10 single point with independent-particle optics (78 atoms, 3×3×3 k-mesh, 288 bands, k·p interpolation between the k-points): 44 s on 16 vCPUs (AMD EPYC).", "r²SCAN+rVV10 single point with independent-particle optics (78 atoms, 3×3×3 k-mesh, 1 k-point for the optics, 114 empty bands): 40 s on 16 vCPUs (AMD EPYC).", "Together these used 37 vCPU-minutes."]}}